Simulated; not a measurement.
{"title": "Selective deposition: binding and first reactions of Ru(cymene)(chd) [(1,3-cyclohexadiene)(p-cymene)ruthenium] on bare cubic TaN(100), distorted", "notation": "A star marks what is bound to the surface. cymene is p-cymene and chd is 1,3-cyclohexadiene.", "series": [{"series": "Selective deposition: Ru(cymene)(chd) [(1,3-cyclohexadiene)(p-cymene)ruthenium] on each surface", "what_changes": "the surface"}, {"series": "Selective deposition: each precursor on bare cubic TaN(100), distorted", "what_changes": "the precursor"}], "method": {"slab": "The slab was cut from the bulk crystal, with 3 atomic layers. The lowest is held at the bulk's places. The best arrangements from annealing with the learned potential PET-MAD-S were at most 0.01 eV lower in DFT. For this record DFT relaxed all but the 32 held atoms of the slab's 96 (Ta₄₈N₄₈), in a periodic cell of 12.41 by 12.41 Å at 90° (1.54 nm²) that is 27.5 Å high.", "dft": "Plane-wave PAW DFT, with a cutoff of 510 eV (around which the plane waves fade out), a 3×3 mesh of k-points centred on Γ, Gaussian smearing of 0.2 eV and a dipole correction. Each gas is one molecule in a box, at the same cutoff. Structures were converged on r²SCAN+rVV10's own forces, to 0.03 eV/Å unless a doubt says otherwise, by our optimiser, in which a learned potential only chooses the next point. Each energy is then a single point with a search for lower electronic states, magnetic ones included. The values in optB88-vdW, rev-vdW-DF2 and RPBE are such single points on r²SCAN+rVV10's structures, and not those methods' own minima or saddles. RPBE has no dispersion term, so can put a state that dispersion binds, as it does a large adsorbed molecule, far too high.", "search_for_poses": "Poses of the whole molecule were proposed by the learned potential PET-MAD-S 1.6.0 and another learned potential, from 240 starts and by brief heating. DFT relaxed 6 of the lowest. The bound state is the lowest that stayed whole, of those and of the reactions' own starts, and a lower one may exist.", "search_for_reactions": "The sorts of reaction were chosen by rule, from the molecule's groups and the face's sites. Each was searched with the potential PET-MAD (PET-MAD-S 1.6, learned from r²SCAN without spin), with D3(BJ) added, from many docked starts at a few sites of each kind and from the lowest poses, by climbing from half-made bonds and by driving them. It would flatten this face, so its forces on the face's atoms were shifted to vanish at DFT's structure. DFT followed the likeliest paths of the likeliest sorts, going by their tops and by how firmly their products are held. A product is its own path's, where one was joined, and a lower one may lie at another site. A saddle has a negative curvature in DFT, and was followed down on both sides. No barrier was searched for between the gas, the bound state and a path's own start. A lower path, or another reaction altogether, may exist.", "warnings": "The optimiser's points go through the program's interface for dynamics, which can warn of a trajectory's energy whenever the search jumps to an unrelated structure. A real change of electronic state at a given structure shows against its single point, and is then listed as a doubt.", "states": "All of these are r²SCAN+rVV10's, unless a key names another method. An atom's number is its place in the cell, and a bonded neighbour is any atom within about 1.3 times the sum of the covalent radii, which at a saddle can be a mere contact. Energies count from the surface before the step, with any arriving gas far away. An imaginary wavenumber is from DFT's curvature along a direction that the optimiser's model gave, so its size is a lower limit. Atoms' moments are Hirshfeld's. Where a molecule has no bound empty level, its LUMO is a state of its box. A d band's centre is taken from 10 eV below the Fermi level to 5 eV above. The dipole is the whole cell's, and is positive where its positive end is on top. Positions are those of the molecule and the atoms that hold it, with the vacuum along +z."}, "known_errors": ["This method's transition states missed our check against measurements: r²SCAN+rVV10 put 18 of 19, mostly of small molecules on silicon and metals, lower against the gas than experiments do, and was off by 0.38 eV on average (76% of their mean size, or 3.7 decades in a rate at 250 °C), and rev-vdW-DF2 by 0.30 eV (59%). A second check judged r²SCAN+rVV10's mean errors by pass marks that we fixed beforehand. Its measurements are mostly of small molecules, and its desorptions mostly of weakly bound ones, near 200 K. The 55 free-energy barriers to desorption from metals were 22% off, mostly too high, which passes, but is no better than guessing one value for all (rev-vdW-DF2 was 30% off, mostly too low, and misses). Without Au and Ag r²SCAN+rVV10's error is 32%, which would miss. The 31 on bare oxides and graphite were 18% off, which passes (rev-vdW-DF2 was 29% off, and misses). The 20 prefactors of desorption were 1.5 decades off, mostly too high, which only just passes, but is no better than guessing one value for all. The 16 free-energy barriers to a first reaction on metals were 26% off, mostly too low, which misses (rev-vdW-DF2 was 26% off, mostly too low, and misses). The 14 free-energy barriers to a layer's decomposition on metals were 51% off, mostly too high, which misses, and is no better than guessing one value for all (rev-vdW-DF2 was 50% off, and misses). The worst was four times too high, in a perfect layer that left its fragments no free site, and 3 more layers gave no value. The 10 chances that a precursor reacts at a collision were 4.2 decades off, too high in 8, which misses, and is no better than guessing one value for all (rev-vdW-DF2 was 4.0 decades off, too high in 8, and misses). About half of those references are our estimates from the dose that saturates a face, whereas the calculation is for its best site. The 12 chances that H₂ or CH₄ reacts at a collision with a metal were 1.6 decades off, too high in 12, which passes (rev-vdW-DF2 was 1.0 decades off, too high in 10, and passes). The 43 full layers' densities were 27% off, which misses. On metals the outcome was right for 42 of 43 molecules that react on heating, and 18 of 27 that leave whole, which misses. Another 5 of its slowest cases hadn't ended. No rate was checked for a precursor of Mo, Ru or Hf, on a native oxide, or for any precursor on a layer.", "In r²SCAN+rVV10, 39 bound states moved by 0.02 eV on average (1% of the binding), and by 0.2 eV at most. The tops of 34 fastest reactions moved by 0.11 eV (11% of the barrier): four were lower by 0.1 to 0.5 eV, and three were higher, the worst by 0.8 and 1.2 eV. Once a slower reaction's top fell by 0.5 eV, which made it the fastest. Both searches share their potentials and their rules for sites, so they can miss the same path.", "Outside the rates, energies are electronic ones, extrapolated to no smearing, with no zero-point, thermal or entropy terms and no spin–orbit coupling. They hold for this slab and coverage, and the slab's size wasn't varied for this case.", "The face is one ideal slab, without steps, defects or impurities other than any that its description names, and it carries one such molecule in each cell.", "These are calculated steps on ideal slabs, and no forecast of whether or where a film grows, even where the methods agree. A rule that we built on such steps called 22 of 50 published cases of selective deposition rightly (44%), where always saying “no selectivity” gets 25.", "The TaN(100) slab isn't in its lowest form. The values here count from the slab as it was prepared, unless they say otherwise. We didn't test whether a state has taken a lower form.", "Our TaN(100) has only three planes, which may be too few. "], "doubts": ["Real cubic TaN has vacancies. This perfect, thin slab distorts, which lifts one top N in four and lowers the energy by about 0.17 eV for each top Ta. That pattern is this cell's, not a measured one, and an adsorbate can change it.", "Some of these results are doubtful; see the notes after them."], "binding": {"value": {"quantity": "adsorption energy, which is negative where it binds. With its sign turned it's the barrier to desorption, if none lies in the way of adsorption", "eV": {"r²SCAN+rVV10": -1.46, "optB88-vdW": -1.25, "rev-vdW-DF2": -1.01, "RPBE": 1.39}, "agreement": "The slab's 3 methods with dispersion agree on the sign, and span 0.45 eV, or 31% of r²SCAN+rVV10's value. RPBE, without dispersion, has the opposite sign to r²SCAN+rVV10."}, "relaxed_poses_above_the_lowest_in_r²SCAN+rVV10_eV": "0.00, 0.11, 0.43, 0.55, 0.62, 0.98. These are the relaxations' own energies, before any search for a lower magnetic state.", "held_by": "3 bonds between its C and the face's Ta", "shortest_distances_Å": {"its C to the face's Ta": 2.29}, "its_most_stretched_bond": "Ru–C, by 23%", "states": {"the surface alone": {"bonded_neighbours_Å": {"Ta73": "N57 2.12, N92 2.15, N89 2.19, N88 2.20, N85 2.37", "Ta76": "N60 2.12, N92 2.15, N91 2.19, N88 2.20, N87 2.37"}, "bader_charges_e": {"Ta73": 1.82, "Ta76": 1.83}, "moments_muB": {"cell": 0.12, "Ta73": -0.02, "Ta76": -0.01}, "work_function_eV": 3.34, "d_band_centres_from_the_fermi_level_eV": {"Ta73": -0.02, "Ta76": -0.02}, "dipole_e_Å": 0.33}, "the free molecule": {"bonded_neighbours_Å": {"Ru97": "10 C at 2.12 to 2.25", "C106": "H120 1.08, C107 1.41, C104 1.42, Ru97 2.23", "C107": "H121 1.08, C106 1.41, C101 1.43, Ru97 2.19"}, "bader_charges_e": {"Ru97": 0.67, "C106": -0.08, "C107": -0.11}, "homo_lumo_gap_eV": {"r²SCAN+rVV10": 3.69}}, "the bound molecule": {"bonded_neighbours_Å": {"Ta73": "N92 2.19, N89 2.21, N88 2.24, N57 2.31, N85 2.32, C106 2.29", "Ta76": "N92 2.19, N88 2.20, N91 2.22, N60 2.32, N87 2.33, C107 2.34", "Ru97": "8 C at 2.07 to 2.28", "C106": "H120 1.10, C104 1.48, C107 1.58, Ta73 2.29", "C107": "H121 1.09, C101 1.49, C106 1.58, Ta76 2.34"}, "bader_charges_e": {"Ta73": 1.95, "Ta76": 1.97, "Ru97": 0.71, "C106": -0.32, "C107": -0.31, "sum over the atoms from the gas": -0.98}, "moments_muB": {"cell": 0.71, "Ta73": 0.0, "Ta76": 0.01, "Ru97": 0.0, "C106": 0.0, "C107": 0.0}, "work_function_eV": 3.28, "dipole_e_Å": 0.38}}, "vibrations": {"method": "r²SCAN+rVV10, harmonic, with imaginary wavenumbers written as negative", "moving_atoms": "C16H22Ru", "zero_point_energy_less_the_reactants_eV": -0.08, "wavenumbers_per_cm": [3152, 3148, 3132, 3100, 3098, 3094, 3090, 3088, 3085, 3082, 3070, 3052, 3048, 3045, 3031, 3016, 3011, 3003, 2988, 2973, 2956, 2945, 1510, 1494, 1490, 1484, 1476, 1470, 1460, 1457, 1453, 1437, 1433, 1405, 1396, 1375, 1372, 1366, 1341, 1338, 1327, 1327, 1302, 1283, 1263, 1254, 1243, 1214, 1202, 1194, 1169, 1145, 1136, 1121, 1107, 1080, 1059, 1035, 1029, 1019, 1017, 1007, 986, 979, 968, 943, 940, 920, 918, 893, 883, 865, 855, 848, 845, 841, 827, 804, 759, 738, 652, 639, 595, 588, 587, 563, 529, 509, 489, 453, 448, 438, 433, 413, 405, 378, 375, 333, 317, 295, 252, 247, 234, 204, 174, 167, 164, 155, 136, 105, 98, 96, 86, 68, 54, 35, 27]}, "positions_Å": "N57 10.88 17.21 8.08; N60 10.86 13.81 8.10; Ta69 7.67 17.12 10.33; Ta73 10.93 16.96 10.37; Ta76 10.92 14.09 10.41; N85 9.31 18.61 10.32; N87 9.30 12.41 10.32; N88 9.24 15.50 10.21; N89 12.37 18.62 10.58; N91 12.36 12.41 10.59; N92 12.56 15.51 10.65; Ru97 9.07 15.80 14.66; C98 7.85 12.41 14.22; C99 9.11 12.75 13.44; C100 10.35 12.29 14.20; C101 9.20 14.22 13.03; C102 8.03 15.02 12.89; C103 8.09 16.50 12.73; C104 9.40 17.09 13.07; C105 9.52 18.55 13.39; C106 10.60 16.37 12.57; C107 10.50 14.79 12.60; H108 7.78 13.01 15.13; H109 7.87 11.36 14.51; H110 6.94 12.56 13.63; H111 9.09 12.15 12.52; H112 10.51 12.90 15.09; H113 10.22 11.25 14.52; H114 11.26 12.33 13.59; H115 7.05 14.59 13.10; H116 7.21 17.03 13.09; H117 9.95 19.12 12.56; H118 10.18 18.69 14.25; H119 8.55 18.99 13.63; H120 11.49 16.72 13.10; H121 11.32 14.38 13.20; C122 7.64 14.97 17.13; C123 9.08 14.45 17.32; C124 10.06 15.24 16.46; C125 9.93 16.67 16.41; C126 8.61 17.14 16.23; C127 7.61 16.11 16.13; H128 7.23 15.32 18.09; H129 6.98 14.17 16.80; H130 9.38 14.51 18.37; H131 9.14 13.39 17.04; H132 11.07 14.84 16.43; H133 10.78 17.34 16.36; H134 8.41 18.19 16.05; H135 6.62 16.42 15.82"}, "notes_on_the_binding": ["In optB88-vdW the atoms' moments differ much from r²SCAN+rVV10's in the surface alone and the bound molecule.", "In rev-vdW-DF2 the atoms' moments differ much from r²SCAN+rVV10's in the surface alone and the bound molecule.", "In RPBE the atoms' moments differ much from r²SCAN+rVV10's in the surface alone and the bound molecule."], "reactions": [{"sort": "scission of its Ru–chd bond", "equation": "Ru(cymene)(chd) → Ru(cymene)* + chd*", "outcome": "DFT joined no sound path from the reactants to the product. Nor did it find a saddle near the proposed top.", "doubts": ["Some of these results are doubtful; see the notes after them."], "values": [{"quantity": "barrier, from the bound molecule to the constrained top", "eV": {"optB88-vdW": 0.6, "RPBE": 0.8}}, {"quantity": "energy of the constrained top, from the reactants apart", "eV": {"optB88-vdW": -0.65, "rev-vdW-DF2": -0.11, "RPBE": 2.2}}, {"quantity": "reaction energy with all the products on the surface, from the reactants apart", "eV": {"r²SCAN+rVV10": -3.45, "optB88-vdW": -3.25, "rev-vdW-DF2": -2.78, "RPBE": -0.33}, "agreement": "The slab's 3 methods with dispersion agree on the sign, and span 0.67 eV, or 19% of r²SCAN+rVV10's value. RPBE, without dispersion, has the same sign as r²SCAN+rVV10."}], "notes": ["In optB88-vdW the atoms' moments differ much from r²SCAN+rVV10's in the surface before the step, the surface after the step and the constrained top.", "In rev-vdW-DF2 the atoms' moments differ much from r²SCAN+rVV10's in the surface before the step, the surface after the step and the constrained top.", "In RPBE the atoms' moments differ much from r²SCAN+rVV10's in the surface before the step, the surface after the step and the constrained top."], "states": [{"state": "the constrained top", "lengths_Å": {"Ru97–C124": 3.21, "Ru97–C125": 3.58, "Ru97–C126": 3.97, "Ru97–C127": 3.8, "C124–Ta70": 3.66}, "bonded_neighbours_Å": {"Ta70": "N86 2.21, N82 2.23, N54 2.29, N85 2.30, N81 2.38", "N81": "Ta66 2.08, Ta65 2.15, Ta38 2.35, Ta70 2.38, Ta69 2.51, Ru97 2.10", "Ru97": "N81 2.10, C103 2.23, C102 2.40", "C124": "H132 1.08, C125 1.35, C123 1.50", "C125": "H133 1.08, C124 1.35, C126 1.45", "C126": "H134 1.08, C127 1.35, C125 1.45", "C127": "H135 1.08, C126 1.35, C122 1.49"}, "bader_charges_e": {"Ta70": 1.77, "N81": -1.59, "Ru97": -0.07, "C124": -0.07, "C125": -0.03, "C126": -0.03, "C127": -0.05}, "moments_muB": {"cell": 1.01, "Ta70": 0.0, "N81": 0.0, "Ru97": 0.01, "C124": 0.0, "C125": 0.0, "C126": 0.0, "C127": 0.0}, "work_function_eV": 2.91, "dipole_e_Å": 0.65}, {"state": "the surface after the step", "is": "a minimum", "energy_eV": -3.45, "lengths_Å": {"Ru97–C124": 6.64, "Ru97–C125": 6.65, "Ru97–C126": 6.09, "Ru97–C127": 5.55, "Ru97–Ta70": 2.79, "C126–Ta70": 5.47}, "bonded_neighbours_Å": {"Ta70": "N81 2.20, N82 2.24, N85 2.27, N54 2.44, N86 2.53", "Ru97": "N81 1.96, C102 2.23, C103 2.27, C101 2.30, C106 2.31, C107 2.31, C104 2.34, Ta69 2.62", "C124": "H132 1.10, C125 1.48, C123 1.54, Ta75 2.28", "C125": "H133 1.09, C126 1.35, C124 1.48", "C126": "H134 1.09, C125 1.35, C127 1.48", "C127": "H135 1.10, C126 1.48, C122 1.54, Ta71 2.27"}, "bader_charges_e": {"Ta70": 1.64, "Ru97": 0.05, "C124": -0.31, "C125": -0.07, "C126": -0.09, "C127": -0.32, "sum over the atoms from the gas": -1.15}, "moments_muB": {"cell": -0.52, "Ta70": 0.0, "Ru97": 0.0, "C124": 0.0, "C125": 0.0, "C126": 0.0, "C127": 0.0}, "work_function_eV": 3.06, "dipole_e_Å": 0.53, "other_bonds_since_the_reactants": "Ta69–Ru97, Ta71–C127, Ta75–C124 and N81–Ru97 formed, and Ta38–N81 and Ta69–N81 parted"}], "positions_Å": {"the constrained top": "Ta38 6.37 6.18 8.44; N54 7.65 7.88 8.08; Ta65 4.67 4.60 10.25; Ta66 4.67 7.86 10.20; Ta69 7.78 4.65 10.42; Ta70 7.78 7.70 10.36; N81 5.90 6.28 10.74; N82 6.25 9.30 10.59; N85 9.52 6.19 10.31; N86 9.31 9.30 10.40; Ru97 7.32 6.05 12.27; C98 6.75 1.27 15.09; C99 7.20 2.12 13.90; C100 8.68 2.46 14.01; C101 6.30 3.32 13.71; C102 6.70 4.62 14.09; C103 5.82 5.72 13.89; C104 4.48 5.50 13.47; C105 3.53 6.65 13.48; C106 4.11 4.22 13.09; C107 5.02 3.14 13.21; H108 6.84 1.84 16.02; H109 7.36 0.37 15.18; H110 5.71 0.96 14.99; H111 7.07 1.49 13.00; H112 8.90 2.99 14.95; H113 9.28 1.54 14.01; H114 9.02 3.08 13.18; H115 7.57 4.74 14.73; H116 6.04 6.66 14.41; H117 3.89 7.48 12.85; H118 3.43 7.06 14.49; H119 2.54 6.37 13.11; H120 3.08 4.02 12.83; H121 4.67 2.13 12.99; C122 9.88 6.10 14.05; C123 10.15 7.50 13.53; C124 8.96 8.37 13.76; C125 8.28 8.25 14.92; C126 8.62 7.19 15.85; C127 9.39 6.15 15.46; H128 10.75 5.45 13.93; H129 9.09 5.62 13.39; H130 11.04 7.94 14.03; H131 10.41 7.44 12.46; H132 8.78 9.21 13.09; H133 7.48 8.93 15.17; H134 8.21 7.22 16.85; H135 9.61 5.33 16.13", "the surface after the step": "N54 7.75 7.86 8.14; Ta65 5.00 5.01 10.50; Ta66 4.63 7.84 10.26; Ta70 7.49 7.47 10.54; Ta71 7.69 10.91 10.42; Ta75 10.91 10.82 10.40; N81 5.65 6.80 11.55; N82 6.24 9.34 10.51; N85 9.37 6.23 10.35; N86 9.25 9.27 10.33; Ru97 6.84 5.52 12.43; C98 3.39 4.13 13.97; C99 4.66 3.30 13.97; C100 4.66 2.27 15.11; C101 5.93 4.12 14.02; C102 7.13 3.58 13.48; C103 8.36 4.26 13.56; C104 8.43 5.55 14.14; C105 9.75 6.26 14.25; C106 7.24 6.13 14.63; C107 6.01 5.41 14.59; H108 3.21 4.60 14.94; H109 2.53 3.49 13.76; H110 3.42 4.91 13.21; H111 4.70 2.74 13.02; H112 4.64 2.78 16.08; H113 3.78 1.63 15.04; H114 5.55 1.64 15.07; H115 7.09 2.60 13.01; H116 9.26 3.79 13.17; H117 9.61 7.32 14.43; H118 10.33 6.13 13.33; H119 10.33 5.84 15.07; H120 7.26 7.13 15.04; H121 5.11 5.90 14.94; C122 8.52 9.68 13.28; C123 10.06 9.64 13.26; C124 10.72 10.91 12.67; C125 10.01 12.12 13.11; C126 8.66 12.15 13.12; C127 7.90 10.96 12.68; H128 8.19 9.61 14.32; H129 8.11 8.78 12.78; H130 10.42 9.51 14.28; H131 10.41 8.74 12.72; H132 11.77 10.94 12.98; H133 10.59 13.00 13.41; H134 8.12 13.05 13.45; H135 6.86 11.03 13.01"}, "notes_on_the_results": {"doubts": ["Its top is no saddle, but a structure on the way that stands in for one, so it's rough.", "In the surface after the step the molecule comes within 2.3 Å of its periodic image, so the values are those of a crowded layer.", "The single point of the surface after the step has a force of 0.17 eV/Å, where the run that made its structure had 0.03. That run had no spin, and the single point has moments.", "The program warned of the electronic state or energy of the surface after the step (changed order)."]}}, {"sort": "scission of its Ru–cymene bond", "equation": "Ru(cymene)(chd) → Ru(chd)* + cymene*", "reacting_bonds": {"where_the_path's_search_began": "with the molecule's Ru brought to an N atom bonded to five Ta, and its C to a Ta atom bonded to five N", "bonds_to_break": ["Ru97–C101", "Ru97–C102", "Ru97–C103", "Ru97–C104", "Ru97–C106", "Ru97–C107"], "pairs_that_the_search_drew_together": ["Ru97–N90", "C102–Ta75"]}, "outcome": "Two saddles were found on the path. DFT relaxed another start to a lower form of the product than the path's end, and that gives the reaction energy. No way to it was joined.", "doubts": ["Some of these results are doubtful; see the notes after them."], "values": [{"quantity": "barrier, from the bound molecule to the highest saddle", "eV": {"r²SCAN+rVV10": 1.05, "rev-vdW-DF2": 0.97, "RPBE": 0.58}}, {"quantity": "energy of the highest saddle, from the reactants apart", "eV": {"r²SCAN+rVV10": -0.41, "optB88-vdW": -0.35, "rev-vdW-DF2": -0.04, "RPBE": 1.98}, "agreement": "The slab's 3 methods with dispersion agree on the sign, and span 0.37 eV, or 90% of r²SCAN+rVV10's value. RPBE, without dispersion, has the opposite sign to r²SCAN+rVV10."}, {"quantity": "reaction energy with all the products on the surface, from the reactants apart", "eV": {"r²SCAN+rVV10": -3.97, "optB88-vdW": -3.75, "rev-vdW-DF2": -3.37, "RPBE": -0.19}, "agreement": "The slab's 3 methods with dispersion agree on the sign, and span 0.60 eV, or 15% of r²SCAN+rVV10's value. RPBE, without dispersion, has the same sign as r²SCAN+rVV10."}], "notes": ["Where two minima follow each other on the path, the saddle between them wasn't located. They can differ in conformation or in bonding.", "In optB88-vdW the atoms' moments differ much from r²SCAN+rVV10's in the surface before the step, the path's start, saddle 1, intermediate 2, saddle 2, intermediate 3, the path's end and the products together on the surface.", "In rev-vdW-DF2 the atoms' moments differ much from r²SCAN+rVV10's in the surface before the step, the path's start, saddle 1, intermediate 2, saddle 2, intermediate 3, the path's end and the products together on the surface.", "In RPBE the atoms' moments differ much from r²SCAN+rVV10's in the surface before the step, the path's start, saddle 1, intermediate 2, saddle 2, intermediate 3, the path's end and the products together on the surface."], "states": [{"state": "saddle 1", "is": "a saddle", "energy_eV": -0.41, "lengths_Å": {"Ru97–C101": 2.32, "Ru97–C102": 2.76, "Ru97–C103": 2.92, "Ru97–C104": 2.63, "Ru97–C106": 2.25, "Ru97–C107": 2.12, "Ru97–N90": 3.04, "C102–Ta75": 3.43}, "imaginary_wavenumber_per_cm": 64, "bonded_neighbours_Å": {"Ta75": "N59 2.14, N90 2.17, N86 2.20, N91 2.21, N87 2.36", "N90": "Ta79 2.13, Ta74 2.13, Ta78 2.14, Ta75 2.17, Ta47 2.60", "Ru97": "C124 2.12, C107 2.12, C127 2.13, C125 2.14, C126 2.15, C106 2.25, C101 2.32", "C101": "C102 1.41, C107 1.42, C99 1.51, Ru97 2.32", "C102": "H115 1.08, C103 1.39, C101 1.41", "C103": "H116 1.09, C102 1.39, C104 1.42", "C104": "C106 1.40, C103 1.42, C105 1.50", "C106": "H120 1.08, C104 1.40, C107 1.42, Ru97 2.25", "C107": "H121 1.08, C106 1.42, C101 1.42, Ru97 2.12"}, "bader_charges_e": {"Ta75": 1.86, "N90": -1.69, "Ru97": 0.6, "C101": -0.09, "C102": -0.07, "C103": -0.13, "C104": -0.04, "C106": -0.09, "C107": -0.09, "sum over the atoms from the gas": -0.08}, "moments_muB": {"cell": -0.1, "Ta75": 0.01, "N90": 0.0, "Ru97": 0.0, "C101": 0.0, "C102": 0.0, "C103": 0.0, "C104": 0.0, "C106": 0.0, "C107": 0.0}, "work_function_eV": 2.71}, {"state": "the products together on the surface", "bonded_neighbours_Å": {"Ta75": "N91 2.14, N87 2.21, N90 2.21, N86 2.29, N59 2.47, C107 2.24", "N90": "Ta74 2.19, Ta75 2.21, Ta78 2.22, Ta79 2.23, Ta47 2.23", "Ru97": "N91 2.01, C125 2.17, C124 2.19, C126 2.29", "C101": "C102 1.37, C107 1.49, C99 1.51", "C102": "H115 1.09, C101 1.37, C103 1.49", "C103": "H116 1.09, C104 1.47, C102 1.49, Ta70 2.32", "C104": "C106 1.38, C103 1.47, C105 1.50", "C106": "H120 1.09, C104 1.38, C107 1.51, Ta74 2.61", "C107": "H121 1.10, C101 1.49, C106 1.51, Ta75 2.24"}, "bader_charges_e": {"Ta75": 2.15, "N90": -1.77, "Ru97": -0.15, "C101": -0.09, "C102": -0.14, "C103": -0.28, "C104": -0.06, "C106": -0.19, "C107": -0.3}, "moments_muB": {"cell": -0.03, "Ta75": 0.0, "N90": 0.0, "Ru97": 0.0, "C101": 0.0, "C102": 0.0, "C103": 0.0, "C104": 0.0, "C106": 0.0, "C107": 0.0}, "work_function_eV": 3.15, "dipole_e_Å": 0.47}], "notes_on_the_results": {"doubts": ["The single point of the path's start has a force of 0.18 eV/Å, where the run that made its structure had 0.02. That run had no spin, and the single point has moments.", "The single point of intermediate 1 has a force of 0.14 eV/Å, where the run that made its structure had 0.02. That run had no spin, and the single point has moments.", "The single point of saddle 1 has a force of 0.15 eV/Å, where the run that made its structure had 0.03. That run had no spin, and the single point has moments.", "The single point of intermediate 2 has a force of 0.10 eV/Å, where the run that made its structure had 0.02. That run had no spin, and the single point has moments.", "The single point of saddle 2 has a force of 0.12 eV/Å, where the run that made its structure had 0.02. That run had no spin, and the single point has moments.", "The single point of intermediate 3 has a force of 0.16 eV/Å, where the run that made its structure had 0.02. That run had no spin, and the single point has moments.", "The single point of the path's end has a force of 0.13 eV/Å, where the run that made its structure had 0.02. That run had no spin, and the single point has moments.", "The single point of the products together on the surface has a force of 0.18 eV/Å, where the run that made its structure had 0.02. That run had no spin, and the single point has moments."]}}], "other_sorts_that_were_searched": [{"sort": "scission of one of its C–H bonds on the face's metal atoms", "equation": "Ru(cymene)(chd) → C₁₆H₂₁Ru* + H*, by C–H scission, on the face's metal atoms", "outcome": "Its path starts from a molecule that has already opened or lost a ligand, so it gives no barrier for the whole molecule."}, {"sort": "scission of one of its C–H bonds at the face's N", "equation": "Ru(cymene)(chd) → C₁₆H₂₁Ru* + H*, by C–H scission, with the H going to the face's N", "outcome": "Its path starts from a molecule that has already opened or lost a ligand, so it gives no barrier for the whole molecule."}], "rates": {"about": "Rates are by transition-state theory, from each named method's energies on r²SCAN+rVV10's structures, with a value for each temperature. The spread is the range of the methods' logarithms. rev-vdW-DF2 and optB88-vdW are close kin, so their agreement shows little. Gases are ideal, with their translation, rigid rotation, symmetry number and spin. Calculated vibrations are r²SCAN+rVV10's harmonic ones, of the whole molecule and of the surface's light atoms that it engages. A small imaginary one counts as real, and any under 50 cm⁻¹ is raised to that. Estimated vibrations come from a rule of ours, which turns a gas's rigid motions into soft vibrations and is fitted to calculated ones, so their prefactors are only typical ones. On 919 calculated states, most of them outside that fit, it misses the free energy's thermal part by 12% on average (about 13-fold in a rate at 280 °C), and by far more with bulky ligands, so it's shifted to match a like calculated state where there is one. Every site is taken to cover 0.2 nm², to match the calculated one, to ignore its neighbours and to trap each molecule that strikes it while it's empty. Desorption follows from that by detailed balance. “At once” marks a constant over kT/h, about 10¹³ s⁻¹, where this theory fails and no spread is given. A reaction's rate is how fast an unreacted site is converted for good, if that were its only reaction. A product can fall back until its by-product leaves, or until a further step uses it up, which is assumed to take a second. Only the time that a site spends unreacted is counted, so a rate can exceed that step's. The rate includes the wait for a molecule, so it can't exceed the collisions, and methods that all reach that limit may still differ on the barrier. Tunnelling, other conformers and a weakly bound molecule's free gliding are left out, so the spread isn't the whole error. These are single steps on an ideal face, and not rates of growth.", "celsius": [150, 250, 350, 450], "gas_pressure_Pa": 10, "log10_collisions_with_a_site_per_second": [4.2, 4.1, 4.1, 4.0], "the_whole_molecule": {"vibrations": "calculated", "entropy_of_adsorption_J_per_mol_K_at_250_C_and_1_bar": -229, "desorption": {"log10_prefactor_per_second_at_250_C": 19.8, "arrhenius_activation_energy_eV_at_250_C": {"r²SCAN+rVV10": 1.46, "rev-vdW-DF2": 1.01, "optB88-vdW": 1.25}, "log10_rate_constant_per_second": {"r²SCAN+rVV10": [2.4, 5.8, 8.0, 9.6], "rev-vdW-DF2": [7.7, 10.1, 11.6, 12.7], "optB88-vdW": [5.0, 7.8, 9.7, 11.1], "spread": [5.3, 4.3, 3.6, 3.1]}}, "log10_share_of_sites_taken_if_it_did_not_react": {"r²SCAN+rVV10": [0.0, -1.7, -3.9, -5.6], "rev-vdW-DF2": [-3.6, -6.0, -7.6, -8.7], "optB88-vdW": [-0.9, -3.7, -5.7, -7.0], "spread": [3.6, 4.3, 3.7, 3.1]}}, "reactions": [{"equation": "Ru(cymene)(chd) → Ru(cymene)* + chd*", "note": "A constrained structure stands in for its transition state, so its rate is rough.", "vibrations": "calculated and estimated", "over_its_transition_state_from_the_bound_molecule": {"log10_prefactor_per_second_at_250_C": 14.3, "arrhenius_activation_energy_eV_at_250_C": {"r²SCAN+rVV10": 0.98, "rev-vdW-DF2": 0.96, "optB88-vdW": 0.66}, "log10_rate_constant_per_second": {"rev-vdW-DF2": [2.8, 5.0, 6.5, 7.6], "optB88-vdW": [7.9, 9.0, 9.7]}}, "log10_reverse_rate_constant_per_second": {"rev-vdW-DF2": [-18.3, -12.2, -8.0, -5.0], "optB88-vdW": [-17.5, -11.5, -4.5]}, "log10_chance_that_a_colliding_molecule_reacts_before_it_leaves": {"rev-vdW-DF2": [-5.0, -5.1, -5.1], "optB88-vdW": [0.0, -0.8, -1.4]}, "log10_rate_per_site_per_second_if_it_were_the_only_reaction": {"rev-vdW-DF2": [-0.7, -1.0, -1.1], "optB88-vdW": [4.1, 3.9, 2.6]}}, {"equation": "Ru(cymene)(chd) → Ru(chd)* + cymene*", "vibrations": "calculated", "over_its_transition_state_from_the_bound_molecule": {"log10_prefactor_per_second_at_250_C": 14.3, "log10_rate_constant_per_second": {"r²SCAN+rVV10": [1.0, 3.6, 5.3, 6.6], "rev-vdW-DF2": [4.3, 5.9, 7.1], "optB88-vdW": [2.9, 5.1, 6.5, 7.6]}}, "log10_rate_per_site_per_second_if_it_were_the_only_reaction": {"r²SCAN+rVV10": [1.0, 1.9, 1.4, 1.0], "optB88-vdW": [1.3, 0.6]}}]}, "notes_on_the_results": {"doubts": ["The bound molecule has a bond far longer than in the gas (Ru–C, by 23%), so it's only loosely called whole.", "The lowest pose, at -1.86 eV in r²SCAN+rVV10, has one of the molecule's own bonds open. It isn't taken as the bound molecule, as a reaction's path opens such a bond on its way. That can be easy, and a molecule that settles in that pose is held more firmly, and may face higher barriers, than is given.", "No result was reached for scission of one of its C–H bonds on the face's metal atoms, which might be fast.", "No result was reached for scission of one of its C–H bonds at the face's N, which might be fast.", "The single point of the bound molecule has a force of 0.19 eV/Å, where the run that made its structure had 0.02. That run had no spin, and the single point has moments."]}, "run_times": ["placing of the adsorbate's starts, by geometry alone: 13 s on 4 vCPUs (Intel Xeon).", "relaxations with a learned potential, and not DFT, 2 runs (135 atoms): 3 to 48 s each on one shared H100.", "anneals by molecular dynamics, and relaxations with a learned potential, and not DFT, 5 runs (135 atoms): 30 to 87 s each on one shared H100.", "search for poses with the learned potential PET-MAD-S 1.6.0 and D3 (135 atoms): 1,305 s on 16 vCPUs (Intel Xeon).", "r²SCAN+rVV10 relaxation, with the learned potential PET-MAD choosing the steps, 12 runs (96 to 135 atoms): 373 to 6,698 s each on 16 vCPUs (AMD EPYC, Intel Xeon).", "r²SCAN+rVV10 single point, with a search for lower electronic states, 22 runs (96 to 135 atoms): 2,837 to 15,299 s each on 32 vCPUs (AMD EPYC, Intel Xeon).", "r²SCAN+rVV10 relaxation of a molecule in the DFT code, with the learned potential PET-MAD choosing the steps (39 atoms): 65 s on 16 vCPUs (AMD EPYC).", "r²SCAN+rVV10 single point of a molecule in the DFT code, with a search for lower electronic states (39 atoms): 84 s on 16 vCPUs (AMD EPYC).", "search for the step's paths with the learned potential PET-MAD and D3(BJ), 4 runs (135 atoms): 4,331 to 17,548 s each on 16 vCPUs (AMD EPYC).", "r²SCAN+rVV10 search for saddles and their ends in the DFT code, with the learned potential PET-MAD choosing the steps, 4 runs (135 atoms): 3,344 to 42,629 s each on 32 vCPUs (AMD EPYC, Intel Xeon).", "r²SCAN+rVV10 search for saddles and their ends in the DFT code, with the learned potential PET-MAD choosing the steps, 4 runs (135 atoms): 24,061 to 24,324 s each on 16 vCPUs (Intel Xeon).", "rev-vdW-DF2 single point of a molecule in the DFT code, with a search for lower electronic states (39 atoms): 52 s on 16 vCPUs (AMD EPYC).", "optB88-vdW single point of a molecule in the DFT code, with a search for lower electronic states (39 atoms): 57 s on 16 vCPUs (Intel Xeon).", "RPBE single point of a molecule in the DFT code, with a search for lower electronic states (39 atoms): 25 s on 16 vCPUs (AMD EPYC).", "rev-vdW-DF2 single point, with a search for lower electronic states, 18 runs (96 to 135 atoms): 339 to 1,477 s each on 32 vCPUs (AMD EPYC, Intel Xeon).", "optB88-vdW single point, with a search for lower electronic states, 18 runs (96 to 135 atoms): 442 to 2,040 s each on 32 vCPUs (AMD EPYC, Intel Xeon).", "RPBE single point, with a search for lower electronic states, 18 runs (96 to 135 atoms): 708 to 2,824 s each on 32 vCPUs (AMD EPYC, Intel Xeon).", "search for the lowest product with the learned potential PET-MAD and D3(BJ) (135 atoms): 751 s on 16 vCPUs (Intel Xeon).", "r²SCAN+rVV10 search near a path's top in the DFT code, with the learned potential PET-MAD choosing the steps (135 atoms): 4,575 s on 16 vCPUs (Intel Xeon).", "r²SCAN+rVV10 force constants by finite differences in the DFT code, 59 runs (39 to 135 atoms): 588 to 4,971 s each on 16 vCPUs (AMD EPYC, Intel Xeon)."]}